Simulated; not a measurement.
{"formula": "MgNi3B2", "space_group": "P6_422", "property": "dilute substitutional solute", "of": {"solute": "C", "on_the_site_of": "B"}, "method": {"name": "r²SCAN supercell, relaxed in a fixed cell and corrected for its strain", "program": "dft", "known_error": "In pure non-magnetic metals, plain r²SCAN missed 22 measured heats of solution by 0.13 eV on average and up to 0.5, 32 changes of volume by 0.6 Å³ and up to 3.8, with transition metals' the worst, and 18 bindings with a vacancy by 0.07 eV and up to 0.2, and all three heats at saturation were 0.3 to 0.7 eV too high; no compound was checked."}, "notes": ["One atom of C took the place of one of B in a supercell of 72 atoms that repeats every 9.7 Å, and the atoms were relaxed in the fixed cell."], "structure": {"cell": {"a": 4.843, "c": 8.693}, "sites": [["Mg", "3a", 0, 0, 0], ["Ni", "3d", 0.5, 0, 0.5], ["Ni", "6f", 0.5, 0, 0.2076], ["B", "6i", 0.3868, 0.7736, 0]], "relaxed_in": "r²SCAN", "starting_structure": "a calculated one from the Materials Project"}, "values": {"replaces": "B", "heat_of_solution_from_its_element_eV": 0.86, "chemical_potential_of_the_replaced_atom_for_that_heat_from_its_element_eV": -0.82, "heat_of_solution_at_saturation_eV": 0.91, "change_of_volume_Å3_per_solute_atom": -1.4}, "ground_state": {"method": "r²SCAN", "program": "dft", "energy_above_hull_meV_per_atom": 0, "magnetic_order": "none"}, "notes_on_the_results": {"notes": ["Its heat of solution on B is 0.86 eV, counted from graphite (space group P6_3/mmc). That is for the growth of the host that favours the solute most, with a chemical potential, counted from the element at 0 K, of −0.82 eV for B, in equilibrium with solid Mg₃Ni₇B₂ (structure by analogy) and solid Mg₃Ni₂₀B₆ from the Materials Project. At saturation the heat on B is 0.91 eV, with chemical potentials, counted from the elements at 0 K, of 0.00 eV for C and −0.77 eV for B, in equilibrium with elemental C and solid Mg₂Ni₆C from Alexandria. That heat depends on how stable solid Mg₂Ni₆C really is, for which only a predicted structure was used. The higher the heat at saturation, the less dissolves there. The other elements' sites weren't calculated, and may be cheaper.", "Relaxing moves the nearest atoms: 1 B by 0.06 Å inwards; 6 Ni by 0.02 Å inwards on average. The C ends 0.05 Å off the site, and as nearest neighbours has 1 B at 1.79 Å and 6 Ni at 1.95 to 2.26 Å. By the cell's stress and the host's bulk modulus, each atom of C would shrink the crystal by 1.4 Å³, or 14% of a mean atom's volume. This state has no moments, and no run started with one on the solute.", "No site between the atoms was calculated. The cell was relaxed again after the C had been pushed 0.3 Å off its place, so that no symmetry could hold it. That gained no more than 0.02 eV. A lower form may still have been missed. Zero-point motion and the entropy of vibrations are left out."]}, "run_times": {"this_property": ["Choice of a supercell: 3 s on 16 vCPUs (AMD EPYC).", "r²SCAN single point, 5 runs: from 24 s (18 atoms, 768 k-points) to 2.6 min (72 atoms, 192 k-points) on 16 vCPUs (AMD EPYC), summing to 5.7 min.", "r²SCAN relaxation in a fixed cell, 3 runs (72 atoms, 3×3×3 k-mesh): from 56 s (4 steps) to 87 s (5 steps) on 16 vCPUs (AMD EPYC), summing to 3.5 min.", "Together these used 2.4 vCPU-hours.", "Its runs, timed or not, include those on the perfect crystal, but not any shared ones behind its elements' energies and its competing phases."]}}